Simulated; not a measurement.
{"formula": "NaCeIn2Cl6", "space_group": "C2/m", "property": "magnetic ordering temperature, exchange couplings and magnons", "method": {"name": "r²SCAN+U (U = 1 eV on Ce) fit to collinear orders' energies, with a classical Monte Carlo", "program": "The DFT code and UppASD 6.0.2", "known_error": "Our tests had too few crystals with such spins to give its error."}, "notes": ["These values belong to the calculated collinear order, which may well not be the real one, and another order would have others.", "The couplings are from the energies of collinear orders, with the relaxed crystal held. 14 runs were made, in cells of up to 40 atoms. The k-meshes have 9 to 18 points.", "The remaining notes are on the crystal's structure and ground state.", "In our tests on UO₂, CeO₂ and CeF₃, the gap in r²SCAN+U was about 1 to 3 eV too narrow (against the measured gaps in Chen and Kaltsoyannis, J. Phys. Chem. C 126, 11426, 2022; Lukens et al., Chemical Science, 2023; and Itoh et al., Journal of Luminescence, 2009).", "r²SCAN+U can choose the wrong magnetic order, or give one to a crystal that really has none."], "caution": "Some of these results are doubtful; see the notes after them.", "values": {"curie_temperature_K": null}, "structure": {"cell": {"a": 13.017, "b": 7.476, "c": 7.759, "beta": 126.06}, "sites": [["Na", "2a", 0, 0, 0], ["Ce", "2d", 0, 0.5, 0.5], ["In", "4i", 0.2563, 0, 0.7897], ["Cl", "4i", 0.2509, 0, 0.355], ["Cl", "8j", 0.0646, 0.2488, 0.8117]], "relaxed_in": "r²SCAN+U (U = 1 eV on Ce)", "starting_structure": "a calculated one from the Alexandria database"}, "ground_state": {"method": "r²SCAN+U", "program": "dft", "energy_above_hull_meV_per_atom": 37, "magnetic_order": "ferromagnetic", "kind_of_order_is_decided_in_this_method": false}, "notes_on_the_results": {"notes": ["Because of the f moments of Ce, none of the figures below is given as a value.", "They are fitted to E = −Σ J e·e over pairs of unit vectors, so a positive J favours parallel spins. There are 4 couplings, out to 7.8 Å, which take in those of longer bonds. The fit misses the energies by 0.00 meV per spin, where those energies span 0.01 meV per spin. The spins are Ce 1.0 μB, by the orders' net moments. Spin–orbit coupling is left out, and the functional describes the f moments of Ce badly, so what follows may be far from the truth.", "No coupling reaches 0.01 meV, so its spins are as good as free, and there are no values.", "The remaining notes are on the crystal's structure and ground state.", "The magnetic order is undecided, since the lowest states are too close to rank with confidence. The spins lie 7.5 Å or more apart and hardly couple, so they would be paramagnetic at all but the lowest temperatures."]}, "run_times": {"this_property": ["r²SCAN+U single point, 8 runs (spin-polarised): from 40 s (20 atoms, 18 k-points) to 2.9 min (40 atoms, 12 k-points) on 16 vCPUs (Intel Xeon), summing to 11 min.", "r²SCAN+U single point, 6 runs (20 atoms, 18 k-points, spin-polarised): 82 s to 2.4 min each on 4 vCPUs (Intel Xeon), summing to 10 min.", "Together these used 3.6 vCPU-hours."]}}